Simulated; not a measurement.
{"step": "cyclo[CH(SiCl2)CHCHCHCH]* → (Cp)* + SiCl2*", "abbreviations": {"Cp": "cyclopentadienyl, C5H5"}, "face": "Ti₅Si₃(0001)", "about": "Part of a network of reactions for the thermal atomic layer deposition of Ti5Si3 on itself. The slab was cut from the crystal at rev-vdW-DF2's lattice (a = 7.444, c = 5.105 Å), and is 7.7 Å thick, with its lowest 53% of atoms held and Si and Ti outermost. In rev-vdW-DF2 it had the lowest surface energy of 13 endings of 3 low-index faces that aren't polar, each in its smallest cell, at chemical potentials midway between those of the film's equilibria with its two neighbouring solids. It's a magnet in rev-vdW-DF2, with up to 0.3 μB on an atom, and the learned potentials that proposed its structures take no spin. In rev-vdW-DF2's tests of this slab with Cl, CO and an adatom, a finer k-mesh than the energies' moved an energy of adsorption by up to 0.005 eV (0.2%), and more held layers by 0.08 eV (3.8%), where the percentages are of those energies' mean size. The moments lie in the slab's held underside, and the calculated crystal has none. They vary by a few μB a cell with the method and the k-mesh, at little cost in energy. r²SCAN+rVV10 would make the clean slab a stronger magnet, and 10 meV an atom lower than without spin, but that state isn't used.", "method": "Plane-wave PAW DFT in our DFT code. rev-vdW-DF2 made the structures and vibrations, from starts that learned potentials proposed, and r²SCAN+rVV10, optB88-vdW and RPBE are single points on those structures. optB88-vdW is close kin to rev-vdW-DF2, so their agreement shows little, and RPBE has no dispersion, so it binds large fragments too weakly. A star marks what is adsorbed. Each fragment is alone in its cell on a clean face, where a film that grows is crowded and rough. Energies are electronic, with no zero-point energy unless they say so. The slab is Ti54Si36, with its lowest 48 atoms held, in a cell of 1.44 nm² by 25 Å, with a dipole correction. Its k-mesh is 2×2 shifted for structures and 3×3 shifted for energies, which are extrapolated from a Gaussian smearing of 0.2 eV. Each energy had a search for lower electronic states. rev-vdW-DF2's also tested for a magnet, and the other methods have spin only where it found one. Wavenumbers are with the slab held still, so by the reduced mass the stretch of a bond to one of its atoms is too low, by up to about half where that atom is much the lighter. Reactants and products are each at their lowest found, and apart, from runs that aren't among those timed here. Atoms count as bonded within 1.22 times the sum of their covalent radii plus 0.1 Å, and hollows of different stacking aren't told apart.", "search": "The learned potential PET-MAD began 18 scans and 40 guesses with the bonds half made, and refined the lowest, which it also tried at 24 other places. Another learned potential climbed from 32 copies of the lowest tops. DFT tried 3 of the lowest paths, and a lower one may exist. Moves between sites and conformers are taken to be faster than the step. One calculator jumped between all these structures, which is the likely cause of any warning on its trajectory's energy.", "known_errors": ["Against 15 barriers of small molecules on Ru, Rh, Ir and NiAl, derived from measurements (three are those of functionals that match molecular beams, one of them RPBE), the mean absolute error was 0.41 eV (46% of the mean size) in rev-vdW-DF2, 0.50 (55%) in r²SCAN+rVV10, 0.35 (39%) in optB88-vdW and 0.16 (18%) in RPBE. On average rev-vdW-DF2 put the 7 from the gas 0.56 eV (77%) too low, the 5 splittings on the surface 0.29 eV (31%) too low and the 3 recombinations 0.28 eV (22%) too high. In rev-vdW-DF2, 29 differences between them of over 0.2 eV (0.87 on average) were 58% off, and 86% had the right sign. So rev-vdW-DF2 missed our pass mark (0.2 eV and 25%, with differences under 50% off and 85% right in sign). RPBE met it. Trends between faces are barely tested. No measured case had a halogen, a precursor or a large ligand, or was on Mo or a silicide.", "A random 162 steps were searched again on PET-MAD alone, about three times as hard and from another seed. In rev-vdW-DF2 its top was over 0.1 eV lower (about 14% of a typical barrier) in 24, and that much higher in 11. Only 10 of the lower ones were converged saddles that lead to the products, and those were at most 0.5 eV lower.", "As a test of the program alone, VASP made r²SCAN+rVV10 single points on the same structures for 1099 steps of smaller fragments without spin. Its barriers differed from our DFT code's by a mean 0.004 eV (0.6% of their mean size), and by at most 0.03."], "outcome": "The top is a saddle that was converged on DFT's forces, with a negative curvature along its mode. DFT relaxations from its two sides gave the structures before and after it. Those could stop at 0.05 eV/Å, so either may be a shelf and no true minimum.", "top_above_the_reactants_eV": {"rev-vdW-DF2": 0.12, "r²SCAN+rVV10": 0.15, "optB88-vdW": 0.11, "RPBE": 0.05, "range": "0.10 eV, 93% of their mean size (0.04 eV without RPBE)"}, "reaction_energy_eV": {"rev-vdW-DF2": -1.21, "r²SCAN+rVV10": -1.21, "optB88-vdW": -1.31, "RPBE": -1.3, "range": "0.10 eV, 8% of their mean size (0.10 eV without RPBE)", "signs": "agree"}, "rates": {"about": "By transition-state theory, at kT/h over the highest in free energy of the top and the two sides, with no tunnelling, diffusion or count of equivalent paths. Where two fragments meet, a constant is per site, and is to be multiplied by both coverages. The adsorbate's atoms vibrate harmonically on a rigid slab, with imaginary modes and those under 50 cm⁻¹ raised to that, which understates the entropy of what is loosely bound.", "°C": [200, 300, 400], "forward": {"rev-vdW-DF2_zero_point_change_to_the_top_eV": 0.01, "rev-vdW-DF2_prefactor_over_the_top_at_300_°C_per_s": "5.6e+12", "log10_rate_constant_per_s": {"rev-vdW-DF2": [11.4, 11.6, 11.8], "r²SCAN+rVV10": [11.1, 11.4, 11.6], "optB88-vdW": [11.4, 11.7, 11.9], "RPBE": [12.1, 12.3, 12.4], "range": [1.0, 0.9, 0.8], "range_without_RPBE": [0.3, 0.3, 0.3]}}, "backward": {"rev-vdW-DF2_zero_point_change_to_the_top_eV": -0.04, "rev-vdW-DF2_prefactor_over_the_top_at_300_°C_per_s": "6.0e+12", "log10_rate_constant_per_s": {"rev-vdW-DF2": [-1.0, 1.4, 3.1], "r²SCAN+rVV10": [-1.3, 1.2, 2.9], "optB88-vdW": [-2.0, 0.6, 2.4], "RPBE": [-1.2, 1.2, 3.0], "range": [1.0, 0.8, 0.7], "range_without_RPBE": [1.0, 0.8, 0.7]}}}, "in_rev-vdW-DF2": {"apart": {"cyclo[CH(SiCl2)CHCHCHCH]*": "Cl to 1 Ti (×2); Si to 3 Si and 3 Ti; C to 1 Si and 2 Ti; C to 2 Ti; C to 1 Ti (×2)", "(Cp)*": "C to 2 Ti (×2); C to 1 Ti (×3)", "SiCl2*": "Cl to 1 Ti (×2); Si to 3 Ti"}, "along_the_path": {"before": {"eV_against_the_top_on_the_structures_mesh": -0.14, "parting_Si2–C4_Å": 1.94, "bonded": "Cl to 1 Ti (×2); Si to 3 Si and 3 Ti; C to 1 Si and 2 Ti; C to 2 Ti; C to 1 Ti (×2)"}, "top": {"eV_against_the_top_on_the_structures_mesh": 0.0, "parting_Si2–C4_Å": 2.42, "bonded": "Cl to 1 Ti (×2); Si to 3 Si and 4 Ti; C to 1 Ti (×4); C to 2 Ti"}, "after": {"eV_against_the_top_on_the_structures_mesh": -0.1, "parting_Si2–C4_Å": 3.06, "bonded": "Cl to 1 Ti (×2); Si to 3 Si and 4 Ti; C to 1 Ti (×4); C to 2 Ti; H to 1 Ti"}}, "at_the_top": {"bonds_to_the_slab_Å": {"Cl1–Ti(s)": [2.49], "Si2–Ti(s)": [2.39, 2.8, 3.05, 3.11], "Si2–Si(s)": [2.65, 2.7, 2.84], "Cl3–Ti(s)": [2.71], "C4–Ti(s)": [2.34], "C6–Ti(s)": [2.31], "C8–Ti(s)": [2.33, 2.55], "C10–Ti(s)": [2.38], "C12–Ti(s)": [2.36]}, "own_bonds_Å": {"Cl1–Si2": 2.36, "Si2–Cl3": 2.24, "Si2–C4": 2.42, "C4–C6": 1.47, "C6–C8": 1.45, "C8–C10": 1.45, "C4–C12": 1.45, "C10–C12": 1.4}, "bader_charge_e": -1.51, "bader_charges_e": {"Cl1": -0.68, "Si2": 0.73, "Cl3": -0.72, "C4": -0.25, "C6": -0.25, "C8": -0.36, "C10": -0.14, "C12": -0.13}, "work_function_eV": {"clean": 4.54, "with_it": 4.17}, "d_band_centre_of_the_bonded_atoms_when_clean_eV": 1.0, "moment_of_the_cell_μB": {"clean": 2.07, "with_it": 1.14}, "largest_move_of_a_slab_atom_Å": 0.55, "wavenumbers_cm-1": "59 79 86 89 98 144 160 168 177 216 233 271 307 315 385 545 567 712 738 753 769 806 863 875 937 957 999 1029 1061 1202 1252 1290 1351 1399 2876 3020 3067 3127 3143", "structure_Å": "Cl1 0.00 0.00 2.36; Si2 0.30 2.01 1.16; Cl3 -1.09 3.14 2.50; C4 2.28 2.27 2.52; H5 1.57 1.88 3.25; C6 3.43 1.49 2.05; H7 3.51 0.40 2.21; C8 4.53 2.39 1.82; H9 5.59 2.08 1.92; C10 4.07 3.72 2.19; H11 4.72 4.59 2.31; C12 2.72 3.66 2.57; H13 2.11 4.49 2.90; Ti(s) -0.36 -0.74 0.01; Ti(s) 0.10 2.06 -1.22; Ti(s) -1.97 3.80 0.02; Ti(s) 2.82 2.91 0.34; Si(s) -2.06 1.16 -0.18; Si(s) 0.51 4.37 -0.14; Si(s) 1.90 0.54 -0.36; Ti(s) 5.94 2.90 -0.24"}}, "doubts": ["Some of these results are doubtful; see the notes after them."], "notes_on_the_results": {"doubts": ["cyclo[CH(SiCl2)CHCHCHCH]* has no spin in r²SCAN+rVV10, which would make the slab a stronger magnet. Its energy includes rev-vdW-DF2's change with spin less the clean slab's, of -0.06 eV.", "cyclo[CH(SiCl2)CHCHCHCH]* had the program's warning on its electronic state: changed order, unconfirmed state.", "(Cp)* has no spin in r²SCAN+rVV10, which would make the slab a stronger magnet. Its energy includes rev-vdW-DF2's change with spin less the clean slab's, of -0.02 eV.", "(Cp)* had the program's warning on its electronic state: unconfirmed state.", "SiCl2* has no spin in r²SCAN+rVV10, which would make the slab a stronger magnet. Its energy includes rev-vdW-DF2's change with spin less the clean slab's, of -0.01 eV.", "SiCl2* had the program's warning on its electronic state: unconfirmed state.", "On a rigid slab the saddle has no imaginary mode, so its lowest one is left out of the rates.", "The top has no spin in r²SCAN+rVV10, which would make the slab a stronger magnet. Its energy includes rev-vdW-DF2's change with spin less the clean slab's, of -0.04 eV.", "The top had the program's warning on its electronic state: changed order, unconfirmed state."]}, "run_times": ["a search for a fragment's poses with the learned potential PET-MAD (103 atoms): 1,040 s on 16 vCPUs (AMD EPYC).", "a search for a step's saddles with the learned potential PET-MAD (103 atoms): 1,571 s on 16 vCPUs (AMD EPYC).", "rev-vdW-DF2 search for a saddle and its ends in our DFT code, with the learned potential PET-MAD choosing the steps, 2 runs (103 atoms): 2,298 to 3,089 s each on 16 vCPUs (AMD EPYC, Intel Xeon).", "rev-vdW-DF2 relaxation of a slab in our DFT code (90 atoms): 360 s on 16 vCPUs (AMD EPYC).", "rev-vdW-DF2 single point on a slab in our DFT code, with a search for lower electronic states, 4 runs (90 to 103 atoms): 38 to 9,352 s each on 16 vCPUs (AMD EPYC, Intel Xeon).", "r²SCAN+rVV10 single point on a slab in our DFT code, with a search for lower electronic states, 2 runs (90 to 103 atoms): 334 to 352 s each on 16 vCPUs (Intel Xeon).", "optB88-vdW single point on a slab in our DFT code, with a search for lower electronic states (90 atoms): 889 s on 16 vCPUs (AMD EPYC).", "RPBE single point on a slab in our DFT code, with a search for lower electronic states (90 atoms): 1,175 s on 16 vCPUs (AMD EPYC).", "searches for saddles and their ends with a learned potential, and not DFT (103 atoms): 52 s on one shared H100.", "rev-vdW-DF2 single point on a slab in our DFT code, with a search for lower electronic states (103 atoms): 772 s on 32 vCPUs (AMD EPYC).", "optB88-vdW single point on a slab in our DFT code, with a search for lower electronic states (103 atoms): 403 s on 32 vCPUs (AMD EPYC).", "RPBE single point on a slab in our DFT code, with a search for lower electronic states (103 atoms): 1,378 s on 32 vCPUs (AMD EPYC).", "rev-vdW-DF2 force constants of an adsorbate by finite differences in our DFT code, 3 runs (103 atoms): 816 to 2,294 s each on 16 vCPUs (AMD EPYC, Intel Xeon)."]}